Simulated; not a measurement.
{"fragment": "Ru(CH3)Cl(CO)3", "formula": "RuC4H3O3Cl", "face": "RuAl(110)", "about": "Part of a network of reactions for the thermal atomic layer deposition of RuAl on itself. The slab was cut from the crystal at rev-vdW-DF2's lattice (a = 2.993 Å), and is 6.3 Å thick, with its lowest 50% of atoms held and Al and Ru outermost. In rev-vdW-DF2 its surface energy is 42% above that of the lowest face that was tried, (100), at chemical potentials midway between those of the film's equilibria with its two neighbouring solids. In rev-vdW-DF2's tests of this slab with Cl, CO and an adatom, a finer k-mesh than the energies' moved an energy of adsorption by up to 0.007 eV (0.4%), a wider cell (where the site was the same) by 0.01 eV (0.6%), and more held layers by 0.05 eV (2.7%), where the percentages are of those energies' mean size. The clean slab has no moment in rev-vdW-DF2, but r²SCAN+rVV10 has a magnetic state that is 1 meV an atom lower, which isn't used.", "method": "Plane-wave PAW DFT. rev-vdW-DF2 made the structures and vibrations, from starts that learned potentials proposed, and r²SCAN+rVV10, optB88-vdW and RPBE are single points on those structures. optB88-vdW is close kin to rev-vdW-DF2, so their agreement shows little, and RPBE has no dispersion, so it binds large fragments too weakly. A star marks what is adsorbed. Each fragment is alone in its cell on a clean face, where a film that grows is crowded and rough. Energies are electronic, with no zero-point energy unless they say so. The slab is Al32Ru32, with its lowest 32 atoms held, in a cell of 1.01 nm² by 25 Å, with a dipole correction. Its k-mesh is 2×2 shifted for structures and 3×3 for energies, which are extrapolated from a Gaussian smearing of 0.2 eV. Each energy had a search for lower electronic states. rev-vdW-DF2's also tested for a magnet, and the other methods have spin only where it found one. Free molecules and solids were relaxed in rev-vdW-DF2 too, in cells and meshes of their own, and each method has one cutoff for them and the slab. Atoms count as bonded within 1.22 times the sum of their covalent radii plus 0.1 Å, and hollows of different stacking aren't told apart. Wavenumbers are with the slab held still, so by the reduced mass the stretch of a bond to one of its atoms is too low, by up to about half where that atom is much the lighter.", "search": "The learned potential PET-MAD relaxed 112 starts, which were made by docking it at random sites. It then tried 96 changes to the lowest. Another learned potential relaxed 144 more starts. DFT relaxed 2 of the proposed structures.", "known_errors": ["Against 9 binding energies of H, O and small molecules on Ru, Rh and Ir, derived from measurements, the mean absolute error was 0.33 eV (29% of the mean size) in rev-vdW-DF2, 0.49 (43%) in r²SCAN+rVV10, 0.33 (29%) in optB88-vdW and 0.29 (25%) in RPBE. In rev-vdW-DF2, all of them were too strong. RPBE's error is mostly that of NH₃ and two alkanes, which it binds too weakly or not at all. In rev-vdW-DF2, 7 differences between them of over 0.2 eV (0.61 on average) were 25% off, and 100% had the right sign. So rev-vdW-DF2 missed our pass mark (0.2 eV and 25%, with differences under 50% off and 85% right in sign). Trends between faces are barely tested. No measured case had a halogen, a precursor or a large ligand, or was on Mo or a compound.", "In all 26 whole reactions that were checked against tabulated enthalpies (of metal halides, carbonyls and RuO₄), all four methods put the way from the gaseous precursor to the film too far uphill, by a mean 1.6 to 1.9 eV a molecule (47% to 57% of the mean size). Their spread doesn't show this error, and how it's shared among the steps is unknown.", "A random 75 early fragments were searched again, about three times as hard and from another seed. In rev-vdW-DF2 that found a state over 0.1 eV lower (3% of a mean formation energy) in 6 of them, by at most 0.8 eV. The larger ones among them had had about 50 to 65 starts on PET-MAD, where later ones have 112."], "first_starts_that_became_something_else_on_PET-MAD": {"Ru(CH3)Cl(CO)2* + CO*": 33, "Ru(CH3)Cl(CO)* + 2 CO*": 7, "RuCl(CO)2* + CH3* + CO*": 7, "Ru(CH3)(CO)2* + CO* + Cl*": 5, "others": 10}, "formation_energy_eV": {"reaction": "Ru(solid) + 4 CH4(g) + 3 H2O(g) + HCl(g) → Ru(CH3)Cl(CO)3* + 10 H2(g)", "rev-vdW-DF2": 2.15, "r²SCAN+rVV10": 2.25, "optB88-vdW": 2.04, "RPBE": 4.57, "range": "2.53 eV, 92% of their mean size (0.21 eV without RPBE)", "signs": "agree"}, "in_rev-vdW-DF2": {"bonded": "Ru to 2 Al and 2 Ru; C to 1 Al and 2 Ru (×3); O to 1 Ru (×2); Cl to 2 Ru", "bonds_to_the_slab_Å": {"Ru1–Al(s)": [2.59, 2.6], "Ru1–Ru(s)": [2.69, 2.88], "C6–Ru(s)": [2.11, 2.23], "C6–Al(s)": [2.35], "O7–Ru(s)": [2.25], "C8–Ru(s)": [1.99, 2.05], "C8–Al(s)": [2.4], "C10–Ru(s)": [2.12, 2.21], "C10–Al(s)": [2.32], "O11–Ru(s)": [2.24], "Cl12–Ru(s)": [2.5, 2.55]}, "own_bonds_Å": {"Ru1–C2": 2.11, "Ru1–C6": 2.01, "C6–O7": 1.24, "Ru1–C8": 2.52, "Ru1–O9": 2.28, "C8–O9": 1.23, "Ru1–C10": 2.01, "C10–O11": 1.24, "Ru1–Cl12": 2.61}, "bader_charge_e": -2.35, "bader_charges_e": {"Ru1": 0.32, "C2": -0.17, "C6": 0.36, "O7": -1.05, "C8": 0.37, "O9": -1.08, "C10": 0.33, "O11": -1.05, "Cl12": -0.47}, "work_function_eV": {"clean": 4.91, "with_it": 5.38}, "d_band_centre_of_the_bonded_atoms_when_clean_eV": -0.83, "largest_move_of_a_slab_atom_Å": 0.22, "wavenumbers_cm-1": "87 103 110 123 140 146 153 161 175 184 200 223 261 267 286 336 354 381 391 394 410 436 456 494 553 734 756 1149 1386 1399 1468 1497 1505 2950 3052 3069", "poses_and_their_eV_above_it_on_the_structures_mesh": [["Ru to 2 Al and 2 Ru; C to 1 Al and 2 Ru (×3); O to 1 Ru (×2); Cl to 2 Ru", 0.0], ["Ru to 2 Al and 2 Ru; C to 1 Al and 2 Ru (×3); O to 1 Ru (×2); Cl to 2 Ru", 0.38]], "structure_Å": "Ru1 0.00 0.00 1.92; C2 -0.46 0.47 3.93; H3 0.42 1.00 4.32; H4 -0.59 -0.50 4.42; H5 -1.36 1.09 4.03; C6 -1.95 -0.34 1.61; O7 -2.87 -0.85 2.26; C8 0.66 -2.39 1.45; O9 0.41 -2.13 2.63; C10 -0.28 1.96 1.58; O11 -0.12 2.99 2.24; Cl12 2.59 0.12 2.15; Al(s) 1.03 1.15 -0.16; Al(s) -0.78 -1.35 -0.16; Ru(s) 1.87 -1.32 0.18; Ru(s) -1.68 1.19 0.18; Ru(s) -3.33 -1.22 0.08; Ru(s) 0.14 -3.72 0.07; Ru(s) 0.09 3.53 0.08; Ru(s) 3.56 1.07 0.05"}, "run_times": ["a search for a fragment's poses with the learned potential PET-MAD (76 atoms): 753 s on 16 vCPUs (AMD EPYC).", "relaxations with a learned potential, and not DFT (76 atoms): 30 s on one shared H100.", "rev-vdW-DF2 relaxation of a slab, 3 runs (64 to 76 atoms): 22 to 119 s each on 16 vCPUs (AMD EPYC).", "rev-vdW-DF2 single point on a slab, with a search for lower electronic states, 3 runs (64 to 76 atoms): 15 to 615 s each on 16 vCPUs (AMD EPYC, Intel Xeon).", "r²SCAN+rVV10 single point on a slab, with a search for lower electronic states, 2 runs (64 to 76 atoms): 202 to 216 s each on 16 vCPUs (Intel Xeon).", "optB88-vdW single point on a slab, with a search for lower electronic states, 2 runs (64 to 76 atoms): 29 to 56 s each on 16 vCPUs (AMD EPYC).", "RPBE single point on a slab, with a search for lower electronic states, 2 runs (64 to 76 atoms): 24 to 37 s each on 16 vCPUs (AMD EPYC).", "rev-vdW-DF2 force constants of an adsorbate by finite differences in the DFT code, 2 runs (76 atoms): 394 to 1,203 s each on 16 vCPUs (AMD EPYC, Intel Xeon)."]}